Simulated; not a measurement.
{"formula": "Nb0.75Al0.25B2", "space_group": "P6/mmm", "property": "random alloy", "of": {"alloy": "Nb1-xAlxB2", "x": 0.25}, "method": {"name": "r²SCAN on a special quasirandom cell of 60 atoms, at 0 K and without the entropy of mixing", "program": "The DFT code, and icet 4.0 for the arrangement", "known_error": "We have no test on such alloys, and in our tests on eight alloys of two metals, the mixing energy missed the measured or fitted one by 17 meV per atom on average, and by 48 in Cu–Au."}, "notes": ["Neither end member was found to have moments, and the cell was calculated without spin.", "The distances are means over each shared site's 12 nearest atoms.", "The formation energy is relative to bcc Nb, fcc Al and α-rhombohedral B.", "Our list of phases has no other structure of this formula, so none was compared."], "values": {"mixing_energy_meV_per_atom": 3.6, "interaction_parameter_eV_per_shared_site": 0.057, "formation_energy_eV_per_atom": -0.573, "density_g_per_cm3": 5.99, "volume_Å3_per_atom": 9.06, "volume_above_vegards_law_percent": 0.2, "mean_nearest_neighbour_distances_Å": {"Nb–B": 2.44, "Al–B": 2.41}}, "structure": {"cell": {"a": 3.053, "c": 3.365}, "sites": [[{"Nb": 0.75, "Al": 0.25}, "1a", 0, 0, 0], ["B", "2d", "1/3", "2/3", 0.5]], "relaxed_in": "r²SCAN", "starting_structure": "one between the relaxed NbB2 and AlB2, both begun in the structure of NbB2, which is a calculated one from the Materials Project"}, "ground_state": {"method": "r²SCAN", "program": "dft", "energy_above_hull_meV_per_atom": 44}, "notes_on_the_results": {"notes": ["Among measured and predicted phases the hull is of Nb5B12 (R-3m), Al23B50 (P-1) and Al, and lies 40 meV per atom below the end members in this structure, from which the mixing energy is taken.", "The mixing energy takes the end members on the cell's own k-points, and would be 3.4 meV per atom with them on their usual meshes. In our tests on small cells of metals, the k-points left errors of up to 4 meV per atom in the mixing energy.", "The structure is the supercell's average, in NbB2's symmetry, and the atoms lie up to 0.08 Å from its sites. A learned potential took the relaxation's first steps, and DFT finished it."]}, "run_times": {"this_property": ["r²SCAN single point, 10 runs (3 atoms): from 2 s (11×11×11 k-mesh, light settings) to 21 s (3,600 k-points) on 4 vCPUs (AMD EPYC), summing to 74 s.", "r²SCAN single point (60 atoms, 180 k-points): 2.4 min on 16 vCPUs (AMD EPYC).", "r²SCAN relaxation, 6 runs (3 atoms): from 4 s (1,584 k-points, 6 steps) to 13 s (9,680 k-points, 7 steps) on 4 vCPUs (AMD EPYC), summing to 46 s.", "r²SCAN relaxation (60 atoms, 80 k-points, 6 steps): 2.0 min on 16 vCPUs (AMD EPYC).", "r²SCAN single point with band energies, 2 runs (3 atoms, 2,028 k-points): 6 s (bands at 540 k-points) and 8 s (bands at 580 k-points) on 4 vCPUs (AMD EPYC).", "The learned potential PET-MAD, first guess at the structure, which DFT may not use (3 atoms): 11 s on 4 vCPUs (Intel Xeon).", "The learned potential PET-MAD, relaxations of the shaken end members, with the choice of their supercell (60 atoms): 23 s on 4 vCPUs (Intel Xeon).", "icet and the learned potential PET-MAD, search for a special quasirandom structure, and its relaxation to start DFT from (60 atoms): 20 s on 4 vCPUs (Intel Xeon).", "Together these used 83 vCPU-minutes.", "Its runs, timed or not, include those on its pure end members."]}}